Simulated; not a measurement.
{"series": "On MgCl₂(10-14), HL hands one L to one Mg atom, and leaves with one of the surface's halogen atoms", "what_changes": "the ligand L", "about": "These values are gathered from the members' own records, and the series may have further members that aren't given here. A pair of members is compared in the methods that have both. The methods disagree on it if two put it in opposite orders, each by more than any stated margin, and it's otherwise too close to tell if one is within that margin. Signs are counted likewise. A percentage is null where the mean size is within the margin. Agreement between methods doesn't show that they're right.", "quantities": [{"quantity": "the barrier from the lowest earlier minimum on the surface to the saddle, in eV", "methods_and_checks": ["A model of a step in thermal atomic layer etching. Materials and reagents are varied systematically, so this pair needn't be a known or workable etch. A star marks what is bound to the surface. Each gas is the one written molecule, though some would condense or form dimers, as those of Al and Ga do strongly. Plane-wave PAW DFT on slabs in the DFT code, with no zero-point terms. A learned potential proposed the structures, r²SCAN+rVV10 converged them, and any other method is a single point on those. This sort missed our check against the temperatures at which chlorosilanes begin to exchange Cl for F on fluoride powders, which tests only an order. Over 14 cases, the path's highest point over the free reagent in r²SCAN+rVV10 put 16 of 22 like pairs (73%) in the measured order, where the mark was 75% and chance gives 50%. No other reagent or sort of surface was tested. Si(CH₃)₄, which doesn't react, lay above SiCl₄ on 5 of the 5 fluorides that have both values, where the mark was 5 of 6. No single step's measured barrier was found. RPBE has no dispersion term, so can put a state that dispersion binds, as it does a large adsorbed molecule, far too high. The methods' agreement is therefore also counted without it. A search with twice the effort and another seed led DFT to a highest saddle or a product over 0.1 eV lower in 8 of 28 repeated cases (by up to 1.19 eV), and to another sort of outcome in 3. On bare oxides alone, it found a lower one in 4 of 7. "], "members": [{"member": "Br", "note": "Cl* + HBr → Br* + HCl. H goes to a bridging Cl of the same Mg atom. Its own record lists a doubt. Its saddle is very loose, or another motion's.", "r²SCAN+rVV10": 0.42, "HSE06-D3(BJ)": 0.45, "rev-vdW-DF2": 0.42, "RPBE": 0.32, "ωB97M-V": 0.67}, {"member": "CF₃COO", "note": "Cl* + CF₃COOH → CF₃COO* + HCl. H goes to a bridging Cl of the same Mg atom. In r²SCAN+rVV10 this path's own products lie 0.3 eV above the saddle. Its own record lists a doubt.", "r²SCAN+rVV10": 0.63, "HSE06-D3(BJ)": 0.73, "rev-vdW-DF2": 0.61, "RPBE": 0.81, "ωB97M-V": 0.7}, {"member": "CH₃COO", "note": "Cl* + CH₃COOH → CH₃COO* + HCl. H goes to a bridging Cl of the same Mg atom. In r²SCAN+rVV10 this path's own products lie 0.4 eV above the saddle. Its own record lists a doubt.", "r²SCAN+rVV10": 0.79, "HSE06-D3(BJ)": 0.87, "rev-vdW-DF2": 0.77, "RPBE": 0.94, "ωB97M-V": 0.76}, {"member": "HCOO", "note": "Cl* + HCOOH → HCOO* + HCl. H goes to a bridging Cl of the same Mg atom. In r²SCAN+rVV10 this path's own products lie 0.3 eV above the saddle. Its own record lists a doubt.", "r²SCAN+rVV10": 0.74, "HSE06-D3(BJ)": 0.83, "rev-vdW-DF2": 0.72, "RPBE": 0.89, "ωB97M-V": 0.75}, {"member": "I", "note": "Cl* + HI → I* + HCl. H goes to a bridging Cl of the same Mg atom. A learned potential found a lower route with no saddle. Its path's highest saddle is another motion's."}, {"member": "Me₂amd", "note": "Cl* + H(Me₂amd) → Me₂amd* + HCl. Me₂amd is N,N'-dimethylacetamidinate. H goes to a bridging Cl of the same Mg atom. In r²SCAN+rVV10 this path's own products lie 0.3 eV above the saddle. In r²SCAN+rVV10 another proposed path, which the kept run didn't follow, has a saddle 1.6 eV lower. Its path's highest saddle is another motion's."}, {"member": "acac", "note": "Cl* + Hacac → acac* + HCl. acac is acetylacetonate. H goes to a bridging Cl of the same Mg atom. Its own record lists a doubt.", "r²SCAN+rVV10": 1.11, "HSE06-D3(BJ)": 1.12, "rev-vdW-DF2": 1.09, "RPBE": 1.06, "ωB97M-V": 1.11}, {"member": "acnac", "note": "Cl* + Hacnac → acnac* + HCl. acnac is 4-iminopent-2-en-2-olate. H goes to a bridging Cl of the same Mg atom. In r²SCAN+rVV10 this path's own products lie 0.4 eV above the saddle. Its own record lists a doubt.", "r²SCAN+rVV10": 1.73, "HSE06-D3(BJ)": 1.75, "rev-vdW-DF2": 1.67, "RPBE": 1.75, "ωB97M-V": 1.78}, {"member": "dmae", "note": "Cl* + Hdmae → dmae* + HCl. dmae is 2-dimethylaminoethoxide. H goes to a bridging Cl of the same Mg atom. A learned potential found a lower route with no saddle. In r²SCAN+rVV10 another proposed path, which the kept run didn't follow, has a saddle 0.7 eV lower. Its own record lists a doubt.", "r²SCAN+rVV10": 1.33, "HSE06-D3(BJ)": 1.34, "rev-vdW-DF2": 1.19, "RPBE": 1.09, "ωB97M-V": 1.49}, {"member": "hfac", "note": "Cl* + Hhfac → hfac* + HCl. hfac is hexafluoroacetylacetonate. H goes to a bridging Cl of the same Mg atom. No path was converged up to one of its minima, so a higher saddle may lie there. In r²SCAN+rVV10 another proposed path, which wasn't followed, has a saddle 0.3 eV lower. Its path's highest saddle is another motion's."}, {"member": "tfac", "note": "Cl* + Htfac → tfac* + HCl. tfac is trifluoroacetylacetonate. H goes to a bridging Cl of the same Mg atom. In r²SCAN+rVV10 this path's own products lie 0.4 eV above the saddle. Its path's highest saddle is another motion's."}], "agreement": {"margin": 0.03, "all methods but RPBE": {"on_each_member's_sign": {"agree": 7, "disagree": 0}, "on_each_pair's_order": {"agree": 19, "disagree": 0, "too_close_to_tell": 2}}, "all methods": {"on_each_member's_sign": {"agree": 7, "disagree": 0}, "on_each_pair's_order": {"agree": 18, "disagree": 0, "too_close_to_tell": 3}}, "HSE06-D3(BJ) against r²SCAN+rVV10": {"on_each_member's_sign": {"agree": 7, "disagree": 0}, "on_each_pair's_order": {"agree": 21, "disagree": 0}, "mean_difference": 0.0486, "mean_absolute_difference_as_percent_of_the_mean_size": 5.0, "mean_absolute_difference_in_changes_between_members_as_percent_of_their_mean_size": 8.6}, "rev-vdW-DF2 against r²SCAN+rVV10": {"on_each_member's_sign": {"agree": 7, "disagree": 0}, "on_each_pair's_order": {"agree": 21, "disagree": 0}, "mean_difference": -0.04, "mean_absolute_difference_as_percent_of_the_mean_size": 4.1, "mean_absolute_difference_in_changes_between_members_as_percent_of_their_mean_size": 8.8}, "ωB97M-V against r²SCAN+rVV10": {"on_each_member's_sign": {"agree": 7, "disagree": 0}, "on_each_pair's_order": {"agree": 19, "disagree": 0, "too_close_to_tell": 2}, "mean_difference": 0.0729, "mean_absolute_difference_as_percent_of_the_mean_size": 8.4, "mean_absolute_difference_in_changes_between_members_as_percent_of_their_mean_size": 21.4}, "RPBE against r²SCAN+rVV10": {"on_each_member's_sign": {"agree": 7, "disagree": 0}, "on_each_pair's_order": {"agree": 20, "disagree": 0, "too_close_to_tell": 1}, "mean_difference": 0.0157, "mean_absolute_difference_as_percent_of_the_mean_size": 13.2, "mean_absolute_difference_in_changes_between_members_as_percent_of_their_mean_size": 34.4}}}, {"quantity": "the largest rise on the whole way from the reactants to the products, any desorption included, in eV", "methods_and_checks": ["A model of a step in thermal atomic layer etching. Materials and reagents are varied systematically, so this pair needn't be a known or workable etch. A star marks what is bound to the surface. Each gas is the one written molecule, though some would condense or form dimers, as those of Al and Ga do strongly. Plane-wave PAW DFT on slabs in the DFT code, with no zero-point terms. A learned potential proposed the structures, r²SCAN+rVV10 converged them, and any other method is a single point on those. This sort missed our check against the temperatures at which chlorosilanes begin to exchange Cl for F on fluoride powders, which tests only an order. Over 14 cases, the path's highest point over the free reagent in r²SCAN+rVV10 put 16 of 22 like pairs (73%) in the measured order, where the mark was 75% and chance gives 50%. No other reagent or sort of surface was tested. Si(CH₃)₄, which doesn't react, lay above SiCl₄ on 5 of the 5 fluorides that have both values, where the mark was 5 of 6. No single step's measured barrier was found. RPBE has no dispersion term, so can put a state that dispersion binds, as it does a large adsorbed molecule, far too high. The methods' agreement is therefore also counted without it. A search with twice the effort and another seed led DFT to a highest saddle or a product over 0.1 eV lower in 8 of 28 repeated cases (by up to 1.19 eV), and to another sort of outcome in 3. On bare oxides alone, it found a lower one in 4 of 7. "], "members": [{"member": "Br", "note": "Cl* + HBr → Br* + HCl. H goes to a bridging Cl of the same Mg atom. Its own record lists a doubt. Its saddle is very loose, or another motion's.", "r²SCAN+rVV10": 0.42, "HSE06-D3(BJ)": 0.45, "rev-vdW-DF2": 0.42, "RPBE": 0.32, "ωB97M-V": 0.67}, {"member": "CF₃COO", "note": "Cl* + CF₃COOH → CF₃COO* + HCl. H goes to a bridging Cl of the same Mg atom. In r²SCAN+rVV10 this path's own products lie 0.3 eV above the saddle. Its rise runs up to a product that has a lower form."}, {"member": "CH₃COO", "note": "Cl* + CH₃COOH → CH₃COO* + HCl. H goes to a bridging Cl of the same Mg atom. In r²SCAN+rVV10 this path's own products lie 0.4 eV above the saddle. Its rise runs up to a product that has a lower form."}, {"member": "HCOO", "note": "Cl* + HCOOH → HCOO* + HCl. H goes to a bridging Cl of the same Mg atom. In r²SCAN+rVV10 this path's own products lie 0.3 eV above the saddle. Its rise runs up to a product that has a lower form."}, {"member": "I", "note": "Cl* + HI → I* + HCl. H goes to a bridging Cl of the same Mg atom. A learned potential found a lower route with no saddle. Its path's highest saddle is another motion's."}, {"member": "Me₂amd", "note": "Cl* + H(Me₂amd) → Me₂amd* + HCl. Me₂amd is N,N'-dimethylacetamidinate. H goes to a bridging Cl of the same Mg atom. In r²SCAN+rVV10 this path's own products lie 0.3 eV above the saddle. In r²SCAN+rVV10 another proposed path, which the kept run didn't follow, has a saddle 1.6 eV lower. Its path ends far above the lowest product."}, {"member": "acac", "note": "Cl* + Hacac → acac* + HCl. acac is acetylacetonate. H goes to a bridging Cl of the same Mg atom. Its own record lists a doubt.", "r²SCAN+rVV10": 1.18, "HSE06-D3(BJ)": 1.16, "rev-vdW-DF2": 1.09, "RPBE": 1.1, "ωB97M-V": 1.14}, {"member": "acnac", "note": "Cl* + Hacnac → acnac* + HCl. acnac is 4-iminopent-2-en-2-olate. H goes to a bridging Cl of the same Mg atom. In r²SCAN+rVV10 this path's own products lie 0.4 eV above the saddle. Its path ends far above the lowest product."}, {"member": "dmae", "note": "Cl* + Hdmae → dmae* + HCl. dmae is 2-dimethylaminoethoxide. H goes to a bridging Cl of the same Mg atom. A learned potential found a lower route with no saddle. In r²SCAN+rVV10 another proposed path, which the kept run didn't follow, has a saddle 0.7 eV lower. Its own record lists a doubt.", "r²SCAN+rVV10": 1.33, "HSE06-D3(BJ)": 1.34, "rev-vdW-DF2": 1.19, "RPBE": 1.09, "ωB97M-V": 1.49}, {"member": "hfac", "note": "Cl* + Hhfac → hfac* + HCl. hfac is hexafluoroacetylacetonate. H goes to a bridging Cl of the same Mg atom. No path was converged up to one of its minima, so a higher saddle may lie there. In r²SCAN+rVV10 another proposed path, which wasn't followed, has a saddle 0.3 eV lower. Its own record lists a doubt. It counts from the gas bound at another site.", "r²SCAN+rVV10": 0.89, "HSE06-D3(BJ)": 0.89, "rev-vdW-DF2": 0.76, "RPBE": 0.71, "ωB97M-V": 0.87}, {"member": "tfac", "note": "Cl* + Htfac → tfac* + HCl. tfac is trifluoroacetylacetonate. H goes to a bridging Cl of the same Mg atom. In r²SCAN+rVV10 this path's own products lie 0.4 eV above the saddle. Its path ends far above the lowest product."}], "agreement": {"margin": 0.03, "all methods but RPBE": {"on_each_member's_sign": {"agree": 4, "disagree": 0}, "on_each_pair's_order": {"agree": 6, "disagree": 0}}, "all methods": {"on_each_member's_sign": {"agree": 4, "disagree": 0}, "on_each_pair's_order": {"agree": 5, "disagree": 0, "too_close_to_tell": 1}}, "HSE06-D3(BJ) against r²SCAN+rVV10": {"on_each_member's_sign": {"agree": 4, "disagree": 0}, "on_each_pair's_order": {"agree": 6, "disagree": 0}, "mean_difference": 0.005, "mean_absolute_difference_as_percent_of_the_mean_size": 1.6, "mean_absolute_difference_in_changes_between_members_as_percent_of_their_mean_size": 5.3}, "rev-vdW-DF2 against r²SCAN+rVV10": {"on_each_member's_sign": {"agree": 4, "disagree": 0}, "on_each_pair's_order": {"agree": 6, "disagree": 0}, "mean_difference": -0.09, "mean_absolute_difference_as_percent_of_the_mean_size": 9.4, "mean_absolute_difference_in_changes_between_members_as_percent_of_their_mean_size": 15.2}, "ωB97M-V against r²SCAN+rVV10": {"on_each_member's_sign": {"agree": 4, "disagree": 0}, "on_each_pair's_order": {"agree": 6, "disagree": 0}, "mean_difference": 0.0875, "mean_absolute_difference_as_percent_of_the_mean_size": 12.3, "mean_absolute_difference_in_changes_between_members_as_percent_of_their_mean_size": 34.8}, "RPBE against r²SCAN+rVV10": {"on_each_member's_sign": {"agree": 4, "disagree": 0}, "on_each_pair's_order": {"agree": 5, "disagree": 0, "too_close_to_tell": 1}, "mean_difference": -0.15, "mean_absolute_difference_as_percent_of_the_mean_size": 15.7, "mean_absolute_difference_in_changes_between_members_as_percent_of_their_mean_size": 18.5}}}, {"quantity": "the saddle's energy from the gas, in eV", "methods_and_checks": ["A model of a step in thermal atomic layer etching. Materials and reagents are varied systematically, so this pair needn't be a known or workable etch. A star marks what is bound to the surface. Each gas is the one written molecule, though some would condense or form dimers, as those of Al and Ga do strongly. Plane-wave PAW DFT on slabs in the DFT code, with no zero-point terms. A learned potential proposed the structures, r²SCAN+rVV10 converged them, and any other method is a single point on those. This sort missed our check against the temperatures at which chlorosilanes begin to exchange Cl for F on fluoride powders, which tests only an order. Over 14 cases, the path's highest point over the free reagent in r²SCAN+rVV10 put 16 of 22 like pairs (73%) in the measured order, where the mark was 75% and chance gives 50%. No other reagent or sort of surface was tested. Si(CH₃)₄, which doesn't react, lay above SiCl₄ on 5 of the 5 fluorides that have both values, where the mark was 5 of 6. No single step's measured barrier was found. RPBE has no dispersion term, so can put a state that dispersion binds, as it does a large adsorbed molecule, far too high. The methods' agreement is therefore also counted without it. A search with twice the effort and another seed led DFT to a highest saddle or a product over 0.1 eV lower in 8 of 28 repeated cases (by up to 1.19 eV), and to another sort of outcome in 3. On bare oxides alone, it found a lower one in 4 of 7. "], "members": [{"member": "Br", "note": "Cl* + HBr → Br* + HCl. H goes to a bridging Cl of the same Mg atom. Its own record lists a doubt. Its saddle is very loose, or another motion's.", "r²SCAN+rVV10": 0.08, "HSE06-D3(BJ)": 0.09, "rev-vdW-DF2": 0.14, "RPBE": 0.33, "ωB97M-V": 0.31}, {"member": "CF₃COO", "note": "Cl* + CF₃COOH → CF₃COO* + HCl. H goes to a bridging Cl of the same Mg atom. In r²SCAN+rVV10 this path's own products lie 0.3 eV above the saddle. Its own record lists a doubt.", "r²SCAN+rVV10": -0.41, "HSE06-D3(BJ)": -0.26, "rev-vdW-DF2": -0.31, "RPBE": 0.37, "ωB97M-V": -0.3}, {"member": "CH₃COO", "note": "Cl* + CH₃COOH → CH₃COO* + HCl. H goes to a bridging Cl of the same Mg atom. In r²SCAN+rVV10 this path's own products lie 0.4 eV above the saddle. Its own record lists a doubt.", "r²SCAN+rVV10": -0.37, "HSE06-D3(BJ)": -0.25, "rev-vdW-DF2": -0.27, "RPBE": 0.36, "ωB97M-V": -0.37}, {"member": "HCOO", "note": "Cl* + HCOOH → HCOO* + HCl. H goes to a bridging Cl of the same Mg atom. In r²SCAN+rVV10 this path's own products lie 0.3 eV above the saddle. Its own record lists a doubt.", "r²SCAN+rVV10": -0.35, "HSE06-D3(BJ)": -0.2, "rev-vdW-DF2": -0.24, "RPBE": 0.37, "ωB97M-V": -0.31}, {"member": "I", "note": "Cl* + HI → I* + HCl. H goes to a bridging Cl of the same Mg atom. A learned potential found a lower route with no saddle. Its path's highest saddle is another motion's."}, {"member": "Me₂amd", "note": "Cl* + H(Me₂amd) → Me₂amd* + HCl. Me₂amd is N,N'-dimethylacetamidinate. H goes to a bridging Cl of the same Mg atom. In r²SCAN+rVV10 this path's own products lie 0.3 eV above the saddle. In r²SCAN+rVV10 another proposed path, which the kept run didn't follow, has a saddle 1.6 eV lower. Its path's highest saddle is another motion's."}, {"member": "acac", "note": "Cl* + Hacac → acac* + HCl. acac is acetylacetonate. H goes to a bridging Cl of the same Mg atom. Its own record lists a doubt.", "r²SCAN+rVV10": -0.2, "HSE06-D3(BJ)": -0.12, "rev-vdW-DF2": -0.05, "RPBE": 0.76, "ωB97M-V": -0.26}, {"member": "acnac", "note": "Cl* + Hacnac → acnac* + HCl. acnac is 4-iminopent-2-en-2-olate. H goes to a bridging Cl of the same Mg atom. In r²SCAN+rVV10 this path's own products lie 0.4 eV above the saddle. Its own record lists a doubt.", "r²SCAN+rVV10": 0.18, "HSE06-D3(BJ)": 0.24, "rev-vdW-DF2": 0.29, "RPBE": 1.25, "ωB97M-V": 0.16}, {"member": "dmae", "note": "Cl* + Hdmae → dmae* + HCl. dmae is 2-dimethylaminoethoxide. H goes to a bridging Cl of the same Mg atom. A learned potential found a lower route with no saddle. In r²SCAN+rVV10 another proposed path, which the kept run didn't follow, has a saddle 0.7 eV lower. Its own record lists a doubt.", "r²SCAN+rVV10": -0.19, "HSE06-D3(BJ)": -0.11, "rev-vdW-DF2": -0.14, "RPBE": 0.76, "ωB97M-V": -0.13}, {"member": "hfac", "note": "Cl* + Hhfac → hfac* + HCl. hfac is hexafluoroacetylacetonate. H goes to a bridging Cl of the same Mg atom. No path was converged up to one of its minima, so a higher saddle may lie there. In r²SCAN+rVV10 another proposed path, which wasn't followed, has a saddle 0.3 eV lower. Its path's highest saddle is another motion's."}, {"member": "tfac", "note": "Cl* + Htfac → tfac* + HCl. tfac is trifluoroacetylacetonate. H goes to a bridging Cl of the same Mg atom. In r²SCAN+rVV10 this path's own products lie 0.4 eV above the saddle. Its path's highest saddle is another motion's."}], "agreement": {"margin": 0.03, "all methods but RPBE": {"on_each_member's_sign": {"agree": 7, "disagree": 0}, "on_each_pair's_order": {"agree": 16, "disagree": 3, "too_close_to_tell": 2}}, "all methods": {"on_each_member's_sign": {"agree": 2, "disagree": 5}, "on_each_pair's_order": {"agree": 11, "disagree": 7, "too_close_to_tell": 3}}, "HSE06-D3(BJ) against r²SCAN+rVV10": {"on_each_member's_sign": {"agree": 7, "disagree": 0}, "on_each_pair's_order": {"agree": 18, "disagree": 0, "too_close_to_tell": 3}, "mean_difference": 0.0929, "mean_absolute_difference_as_percent_of_the_mean_size": 36.5, "mean_absolute_difference_in_changes_between_members_as_percent_of_their_mean_size": 22.6}, "rev-vdW-DF2 against r²SCAN+rVV10": {"on_each_member's_sign": {"agree": 7, "disagree": 0}, "on_each_pair's_order": {"agree": 19, "disagree": 0, "too_close_to_tell": 2}, "mean_difference": 0.0971, "mean_absolute_difference_as_percent_of_the_mean_size": 38.2, "mean_absolute_difference_in_changes_between_members_as_percent_of_their_mean_size": 14.5}, "ωB97M-V against r²SCAN+rVV10": {"on_each_member's_sign": {"agree": 7, "disagree": 0}, "on_each_pair's_order": {"agree": 16, "disagree": 2, "too_close_to_tell": 3}, "mean_difference": 0.0514, "mean_absolute_difference_as_percent_of_the_mean_size": 29.2, "mean_absolute_difference_in_changes_between_members_as_percent_of_their_mean_size": 42.0}, "RPBE against r²SCAN+rVV10": {"on_each_member's_sign": {"agree": 2, "disagree": 5}, "on_each_pair's_order": {"agree": 12, "disagree": 4, "too_close_to_tell": 5}, "mean_difference": 0.78, "mean_absolute_difference_as_percent_of_the_mean_size": 306.7, "mean_absolute_difference_in_changes_between_members_as_percent_of_their_mean_size": 111.7}}}, {"quantity": "the adsorption energy, in eV", "methods_and_checks": ["A model of a step in thermal atomic layer etching. Materials and reagents are varied systematically, so this pair needn't be a known or workable etch. A star marks what is bound to the surface. Each gas is the one written molecule, though some would condense or form dimers, as those of Al and Ga do strongly. Plane-wave PAW DFT on slabs in the DFT code, with no zero-point terms. A learned potential proposed the structures, r²SCAN+rVV10 converged them, and any other method is a single point on those. This sort missed our check against the temperatures at which chlorosilanes begin to exchange Cl for F on fluoride powders, which tests only an order. Over 14 cases, the path's highest point over the free reagent in r²SCAN+rVV10 put 16 of 22 like pairs (73%) in the measured order, where the mark was 75% and chance gives 50%. No other reagent or sort of surface was tested. Si(CH₃)₄, which doesn't react, lay above SiCl₄ on 5 of the 5 fluorides that have both values, where the mark was 5 of 6. No single step's measured barrier was found. RPBE has no dispersion term, so can put a state that dispersion binds, as it does a large adsorbed molecule, far too high. The methods' agreement is therefore also counted without it. A search with twice the effort and another seed led DFT to a highest saddle or a product over 0.1 eV lower in 8 of 28 repeated cases (by up to 1.19 eV), and to another sort of outcome in 3. On bare oxides alone, it found a lower one in 4 of 7. "], "members": [{"member": "Br", "note": "Cl* + HBr → Br* + HCl. Its own record lists a doubt.", "r²SCAN+rVV10": -0.34, "HSE06-D3(BJ)": -0.36, "rev-vdW-DF2": -0.28, "RPBE": 0.01, "ωB97M-V": -0.36}, {"member": "CF₃COO", "note": "Cl* + CF₃COOH → CF₃COO* + HCl. Its own record lists a doubt.", "r²SCAN+rVV10": -1.04, "HSE06-D3(BJ)": -0.98, "rev-vdW-DF2": -0.92, "RPBE": -0.43, "ωB97M-V": -1.0}, {"member": "CH₃COO", "note": "Cl* + CH₃COOH → CH₃COO* + HCl. Its own record lists a doubt.", "r²SCAN+rVV10": -1.17, "HSE06-D3(BJ)": -1.11, "rev-vdW-DF2": -1.04, "RPBE": -0.58, "ωB97M-V": -1.13}, {"member": "HCOO", "note": "Cl* + HCOOH → HCOO* + HCl. Its own record lists a doubt.", "r²SCAN+rVV10": -1.09, "HSE06-D3(BJ)": -1.03, "rev-vdW-DF2": -0.97, "RPBE": -0.52, "ωB97M-V": -1.05}, {"member": "I", "note": "Cl* + HI → I* + HCl. Its own record lists a doubt.", "r²SCAN+rVV10": -0.33, "HSE06-D3(BJ)": -0.39, "rev-vdW-DF2": -0.27, "RPBE": 0.03, "ωB97M-V": -0.36}, {"member": "Me₂amd", "note": "Cl* + H(Me₂amd) → Me₂amd* + HCl. Me₂amd is N,N'-dimethylacetamidinate. Its own record lists a doubt.", "r²SCAN+rVV10": -1.46, "HSE06-D3(BJ)": -1.47, "rev-vdW-DF2": -1.35, "RPBE": -0.57, "ωB97M-V": -1.51}, {"member": "acac", "note": "Cl* + Hacac → acac* + HCl. acac is acetylacetonate. Its own record lists a doubt.", "r²SCAN+rVV10": -1.31, "HSE06-D3(BJ)": -1.24, "rev-vdW-DF2": -1.14, "RPBE": -0.29, "ωB97M-V": -1.37}, {"member": "acnac", "note": "Cl* + Hacnac → acnac* + HCl. acnac is 4-iminopent-2-en-2-olate. Its own record lists a doubt.", "r²SCAN+rVV10": -1.55, "HSE06-D3(BJ)": -1.51, "rev-vdW-DF2": -1.38, "RPBE": -0.5, "ωB97M-V": -1.62}, {"member": "dmae", "note": "Cl* + Hdmae → dmae* + HCl. dmae is 2-dimethylaminoethoxide. Its own record lists a doubt.", "r²SCAN+rVV10": -1.52, "HSE06-D3(BJ)": -1.45, "rev-vdW-DF2": -1.32, "RPBE": -0.34, "ωB97M-V": -1.62}, {"member": "hfac", "note": "Cl* + Hhfac → hfac* + HCl. hfac is hexafluoroacetylacetonate. Its own record lists a doubt.", "r²SCAN+rVV10": -0.88, "HSE06-D3(BJ)": -0.73, "rev-vdW-DF2": -0.68, "RPBE": 0.18, "ωB97M-V": -0.89}, {"member": "tfac", "note": "Cl* + Htfac → tfac* + HCl. tfac is trifluoroacetylacetonate. Its own record lists a doubt.", "r²SCAN+rVV10": -1.08, "HSE06-D3(BJ)": -0.98, "rev-vdW-DF2": -0.9, "RPBE": -0.04, "ωB97M-V": -1.14}], "agreement": {"margin": 0.03, "all methods but RPBE": {"on_each_member's_sign": {"agree": 11, "disagree": 0}, "on_each_pair's_order": {"agree": 48, "disagree": 1, "too_close_to_tell": 6}}, "all methods": {"on_each_member's_sign": {"agree": 8, "disagree": 1, "too_close_to_tell": 2}, "on_each_pair's_order": {"agree": 37, "disagree": 13, "too_close_to_tell": 5}}, "HSE06-D3(BJ) against r²SCAN+rVV10": {"on_each_member's_sign": {"agree": 11, "disagree": 0}, "on_each_pair's_order": {"agree": 50, "disagree": 0, "too_close_to_tell": 5}, "mean_difference": 0.0473, "mean_absolute_difference_as_percent_of_the_mean_size": 5.9, "mean_absolute_difference_in_changes_between_members_as_percent_of_their_mean_size": 13.9}, "rev-vdW-DF2 against r²SCAN+rVV10": {"on_each_member's_sign": {"agree": 11, "disagree": 0}, "on_each_pair's_order": {"agree": 49, "disagree": 0, "too_close_to_tell": 6}, "mean_difference": 0.138, "mean_absolute_difference_as_percent_of_the_mean_size": 12.9, "mean_absolute_difference_in_changes_between_members_as_percent_of_their_mean_size": 12.3}, "ωB97M-V against r²SCAN+rVV10": {"on_each_member's_sign": {"agree": 11, "disagree": 0}, "on_each_pair's_order": {"agree": 51, "disagree": 0, "too_close_to_tell": 4}, "mean_difference": -0.0255, "mean_absolute_difference_as_percent_of_the_mean_size": 4.4, "mean_absolute_difference_in_changes_between_members_as_percent_of_their_mean_size": 11.9}, "RPBE against r²SCAN+rVV10": {"on_each_member's_sign": {"agree": 8, "disagree": 1, "too_close_to_tell": 2}, "on_each_pair's_order": {"agree": 38, "disagree": 12, "too_close_to_tell": 5}, "mean_difference": 0.793, "mean_absolute_difference_as_percent_of_the_mean_size": 74.1, "mean_absolute_difference_in_changes_between_members_as_percent_of_their_mean_size": 73.5}}}, {"quantity": "the reaction energy, in eV", "methods_and_checks": ["A model of a step in thermal atomic layer etching. Materials and reagents are varied systematically, so this pair needn't be a known or workable etch. A star marks what is bound to the surface. Each gas is the one written molecule, though some would condense or form dimers, as those of Al and Ga do strongly. Plane-wave PAW DFT on slabs in the DFT code, with no zero-point terms. A learned potential proposed the structures, r²SCAN+rVV10 converged them, and any other method is a single point on those. This sort missed our check against the temperatures at which chlorosilanes begin to exchange Cl for F on fluoride powders, which tests only an order. Over 14 cases, the path's highest point over the free reagent in r²SCAN+rVV10 put 16 of 22 like pairs (73%) in the measured order, where the mark was 75% and chance gives 50%. No other reagent or sort of surface was tested. Si(CH₃)₄, which doesn't react, lay above SiCl₄ on 5 of the 5 fluorides that have both values, where the mark was 5 of 6. No single step's measured barrier was found. RPBE has no dispersion term, so can put a state that dispersion binds, as it does a large adsorbed molecule, far too high. The methods' agreement is therefore also counted without it. A search with twice the effort and another seed led DFT to a highest saddle or a product over 0.1 eV lower in 8 of 28 repeated cases (by up to 1.19 eV), and to another sort of outcome in 3. On bare oxides alone, it found a lower one in 4 of 7. "], "members": [{"member": "Br", "note": "Cl* + HBr → Br* + HCl. Its own record lists a doubt.", "r²SCAN+rVV10": -0.02, "HSE06-D3(BJ)": -0.08, "rev-vdW-DF2": 0.01, "RPBE": 0.06, "ωB97M-V": -0.03}, {"member": "CF₃COO", "note": "Cl* + CF₃COOH → CF₃COO* + HCl. The surface after is in the lowest form that was found with the ligand on that atom, and not the path's own. r²SCAN+rVV10 chose that product, and in RPBE the path's own is lower. Its own record lists a doubt.", "r²SCAN+rVV10": -0.23, "rev-vdW-DF2": -0.11, "RPBE": 0.44, "HSE06-D3(BJ)": -0.01, "ωB97M-V": -0.2}, {"member": "CH₃COO", "note": "Cl* + CH₃COOH → CH₃COO* + HCl. The surface after is in the lowest form that was found with the ligand on that atom, and not the path's own. r²SCAN+rVV10 chose that product, and in RPBE the path's own is lower. Its own record lists a doubt.", "r²SCAN+rVV10": -0.26, "rev-vdW-DF2": -0.19, "RPBE": 0.28, "HSE06-D3(BJ)": -0.16, "ωB97M-V": -0.27}, {"member": "HCOO", "note": "Cl* + HCOOH → HCOO* + HCl. The surface after is in the lowest form that was found with the ligand on that atom, and not the path's own. Its own record lists a doubt.", "r²SCAN+rVV10": -0.17, "rev-vdW-DF2": -0.13, "RPBE": 0.14, "HSE06-D3(BJ)": -0.07, "ωB97M-V": -0.17}, {"member": "I", "note": "Cl* + HI → I* + HCl. Its own record lists a doubt.", "r²SCAN+rVV10": 0.12, "HSE06-D3(BJ)": -0.03, "rev-vdW-DF2": 0.15, "RPBE": 0.24, "ωB97M-V": 0.09}, {"member": "Me₂amd", "note": "Cl* + H(Me₂amd) → Me₂amd* + HCl. Me₂amd is N,N'-dimethylacetamidinate. The surface after is in the lowest form that was found with the ligand on that atom, and not the path's own. Its own record lists a doubt.", "r²SCAN+rVV10": 0.41, "rev-vdW-DF2": 0.37, "RPBE": 0.89, "HSE06-D3(BJ)": 0.41, "ωB97M-V": 0.33}, {"member": "acac", "note": "Cl* + Hacac → acac* + HCl. acac is acetylacetonate. Its own record lists a doubt.", "r²SCAN+rVV10": -0.13, "HSE06-D3(BJ)": -0.08, "rev-vdW-DF2": -0.09, "RPBE": 0.37, "ωB97M-V": -0.23}, {"member": "acnac", "note": "Cl* + Hacnac → acnac* + HCl. acnac is 4-iminopent-2-en-2-olate. The surface after is in the lowest form that was found with the ligand on that atom, and not the path's own. Its own record lists a doubt.", "r²SCAN+rVV10": 0.09, "rev-vdW-DF2": 0.1, "RPBE": 0.56, "HSE06-D3(BJ)": 0.11, "ωB97M-V": -0.02}, {"member": "dmae", "note": "Cl* + Hdmae → dmae* + HCl. dmae is 2-dimethylaminoethoxide. The surface after is in the lowest form that was found with the ligand on that atom, and not the path's own. Its own record lists a doubt.", "r²SCAN+rVV10": -0.7, "rev-vdW-DF2": -0.67, "RPBE": 0.0, "HSE06-D3(BJ)": -0.61, "ωB97M-V": -0.78}, {"member": "hfac", "note": "Cl* + Hhfac → hfac* + HCl. hfac is hexafluoroacetylacetonate. Its own record lists a doubt.", "r²SCAN+rVV10": 0.01, "HSE06-D3(BJ)": 0.16, "rev-vdW-DF2": 0.08, "RPBE": 0.57, "ωB97M-V": -0.02}, {"member": "tfac", "note": "Cl* + Htfac → tfac* + HCl. tfac is trifluoroacetylacetonate. The surface after is in the lowest form that was found with the ligand on that atom, and not the path's own. Its own record lists a doubt.", "r²SCAN+rVV10": -0.11, "rev-vdW-DF2": -0.06, "RPBE": 0.42, "HSE06-D3(BJ)": -0.05, "ωB97M-V": -0.2}], "agreement": {"margin": 0.03, "all methods but RPBE": {"on_each_member's_sign": {"agree": 6, "disagree": 0, "too_close_to_tell": 5}, "on_each_pair's_order": {"agree": 37, "disagree": 8, "too_close_to_tell": 10}}, "all methods": {"on_each_member's_sign": {"agree": 1, "disagree": 6, "too_close_to_tell": 4}, "on_each_pair's_order": {"agree": 33, "disagree": 17, "too_close_to_tell": 5}}, "HSE06-D3(BJ) against r²SCAN+rVV10": {"on_each_member's_sign": {"agree": 7, "disagree": 0, "too_close_to_tell": 4}, "on_each_pair's_order": {"agree": 38, "disagree": 6, "too_close_to_tell": 11}, "mean_difference": 0.0527, "mean_absolute_difference_as_percent_of_the_mean_size": 44.4, "mean_absolute_difference_in_changes_between_members_as_percent_of_their_mean_size": 37.5}, "rev-vdW-DF2 against r²SCAN+rVV10": {"on_each_member's_sign": {"agree": 9, "disagree": 0, "too_close_to_tell": 2}, "on_each_pair's_order": {"agree": 48, "disagree": 0, "too_close_to_tell": 7}, "mean_difference": 0.0409, "mean_absolute_difference_as_percent_of_the_mean_size": 23.6, "mean_absolute_difference_in_changes_between_members_as_percent_of_their_mean_size": 14.2}, "ωB97M-V against r²SCAN+rVV10": {"on_each_member's_sign": {"agree": 8, "disagree": 0, "too_close_to_tell": 3}, "on_each_pair's_order": {"agree": 44, "disagree": 1, "too_close_to_tell": 10}, "mean_difference": -0.0464, "mean_absolute_difference_as_percent_of_the_mean_size": 25.3, "mean_absolute_difference_in_changes_between_members_as_percent_of_their_mean_size": 18.0}, "RPBE against r²SCAN+rVV10": {"on_each_member's_sign": {"agree": 3, "disagree": 5, "too_close_to_tell": 3}, "on_each_pair's_order": {"agree": 36, "disagree": 13, "too_close_to_tell": 6}, "mean_difference": 0.451, "mean_absolute_difference_as_percent_of_the_mean_size": 220.4, "mean_absolute_difference_in_changes_between_members_as_percent_of_their_mean_size": 73.4}}}]}